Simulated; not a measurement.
{"formula": "WMn4Ru", "space_group": "F-43m", "property": "plasma frequency and Fermi velocity", "method": {"name": "r²SCAN", "program": "The DFT code and BoltzTraP2 26.3.1", "known_error": "In our tests on 28 metals, its plasma frequencies missed the measured ones by 13% in the median and were mostly too high, most of all in the magnets Fe and FeSn, at 1.7 and 2.6 times the measured."}, "notes": ["BoltzTraP2 interpolated the bands from 428 irreducible k-points. The sums over the Fermi surface are at 300 K, without spin–orbit coupling, averaged over magnetic domains. The plasma frequency is Drude's, unscreened. All electrons are taken to have one mean free path λ, which isn't calculated. Correlations that make electrons heavier are left out.", "These are the figures of the magnetic order that is given, and can change much with that order.", "The remaining notes are on the crystal's structure and ground state.", "r²SCAN can give a metal moments that are too large, or that the real one lacks, and can choose the wrong order."], "caution": "The crystal's structure or ground state is in some doubt; see the notes after the results.", "structure": {"cell": {"a": 6.711}, "sites": [["W", "4a", 0, 0, 0], ["Mn", "16e", 0.6246, 0.6246, 0.6246], ["Ru", "4c", 0.25, 0.25, 0.25]], "relaxed_in": "r²SCAN", "starting_structure": "a calculated one from the Alexandria database"}, "values": {"plasma_frequency_eV": 2.53, "rms_fermi_velocity_1e5_m_per_s": 1.92, "resistivity_times_mean_free_path_1e-16_ohm_m2": 16.3}, "ground_state": {"method": "r²SCAN", "program": "dft", "energy_above_hull_meV_per_atom": 237, "magnetic_order": "antiferromagnetic"}, "notes_on_the_results": {"notes": ["On their own k-mesh, these sums have 0.84 states per eV and atom at the Fermi level.", "The remaining notes are on the crystal's structure and ground state.", "In its magnetic order, a distortion strains the crystal by up to 1.5%, which is averaged out in the structure that is given."]}, "run_times": {"this_property": ["r²SCAN single point with band energies, 3 runs (6 atoms, 1,152 k-points, spin-polarised): from 13 s (bands at 171 k-points) to 27 s (bands at 428 k-points) on 16 vCPUs (AMD EPYC), summing to 66 s.", "BoltzTraP2, band interpolation and Boltzmann transport, 2 runs (6 atoms, 12 bands): 6 s (171 irreducible k-points) and 6 s (428 irreducible k-points) on 4 vCPUs (AMD EPYC).", "Together these used 18 vCPU-minutes."]}}